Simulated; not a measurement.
{"formula": "LiScF4", "space_group": "I4_1/a", "property": "band gap", "method": {"name": "HSE06, without phonons or spin–orbit coupling, but for the values that name the coupling", "program": "dft"}, "notes": ["HSE06's band edges were sought on its k-mesh, at points where the ground state's bands lie at or near their edges, and where its own levels pointed to a narrower gap. So a place that symmetry doesn't fix is usually taken from those bands, and is only rough.", "Coordinates of k are in the reciprocal axes of the conventional cell.", "The remaining notes are on the crystal's structure and ground state.", "The measured crystal that matches it was made under high pressure, and may be only metastable at normal pressure."], "values": {"band_gap_eV": 8.84, "gap_type": "indirect", "valence_top_at": "Γ", "conduction_bottom_at": "near k = (0.33, 0, 1)", "least_direct_gap_eV": 8.89, "least_direct_gap_at": "near k = (0.26, 0.1, 1)", "band_gap_with_spin_orbit_eV": 8.83}, "structure": {"origin_choice": 2, "cell": {"a": 4.971, "c": 10.05}, "sites": [["Li", "4a", 0, 0.25, 0.125], ["Sc", "4b", 0, 0.25, 0.625], ["F", "16f", 0.1761, 0.0379, 0.7949]], "relaxed_in": "r²SCAN", "starting_structure": "a measured one from the Crystallography Open Database"}, "ground_state": {"method": "r²SCAN", "program": "dft", "energy_above_hull_meV_per_atom": 0, "band_gap_eV": 7.0, "magnetic_order": "none"}, "notes_on_the_results": {"notes": ["The gap with spin–orbit coupling is HSE06's, less the 0.01 eV that the coupling takes from the gap in r²SCAN on this structure."], "on_the_method": {"known_error": "In our tests on 19 halides to which it gave over 6 eV, HSE06 was 2 eV narrower than the measured gap on average."}}, "run_times": {"this_property": ["HSE06 single point with band energies (12 atoms, 4×4×4 k-mesh, bands at 5 k-points): 13 s on 16 vCPUs (AMD EPYC).", "r²SCAN+SOC single point with band energies (12 atoms, 75 k-points, with a search for the band edges over many further k-points): 9 s on 16 vCPUs (AMD EPYC).", "Together these used 5.9 vCPU-minutes.", "Of these, the runs added for a study of the band edges with spin–orbit coupling (methods run: r²SCAN+SOC) used 2.4 vCPU-minutes.", "A calculation may also rest on runs that weren't added for it."]}}